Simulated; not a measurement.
{"formula": "LaRhSn5", "space_group": "P4/mmm", "property": "electric field gradients and quadrupole couplings", "method": {"name": "r²SCAN", "program": "dft", "known_error": "In our tests on 74 crystals, 83 quadrupole couplings of various elements lay typically 10% from the measured ones, and within 25% four times in five, though small ones can be far off."}, "notes": ["The gradients are for atoms at rest. Vzz is the tensor's principal value of largest size. A coupling is the size of eQVzz/h, for the isotope's tabulated quadrupole moment Q (Stone, IAEA, INDC(NDS)-0833, 2021). A site's number counts its element's sites in the structure's order.", "Spin–orbit coupling is left out, which can move the gradients at and beside Sn. In our tests it moved some heavy elements' by next to nothing, and Bi's in Bi₂Se₃ by over half.", "The remaining notes are on the crystal's structure and ground state.", "r²SCAN puts grey tin, the reference for Sn, about 0.1 eV per atom too far below white tin, the metal (against the real difference in Mehl et al., arXiv:2010.07168). So a metal's formation energy can be about 0.1 eV too high for each Sn atom, as our fit to measured intermetallics also finds, with a wide scatter. That changes its energy above the hull only where elemental Sn is a competing phase."], "caution": "Some of these results are doubtful; see the notes after them.", "structure": {"cell": {"a": 4.71, "c": 7.824}, "sites": [["La", "1a", 0, 0, 0], ["Rh", "1b", 0, 0, 0.5], ["Sn", "1c", 0.5, 0.5, 0], ["Sn", "4i", 0, 0.5, 0.3083]], "relaxed_in": "r²SCAN", "starting_structure": "a calculated one from the Alexandria database"}, "values": {"sites": {"La": {"Vzz_1e21_V_per_m2": 3.26, "asymmetry": 0.0, "Vzz_axis": "along c", "isotope": "139La", "quadrupole_coupling_size_MHz": 16.2, "highest_NQR_line_MHz": 3.48}, "Rh": {"Vzz_1e21_V_per_m2": null}, "Sn1": {"Vzz_1e21_V_per_m2": 19.6, "asymmetry": 0.0}, "Sn2": {"Vzz_1e21_V_per_m2": 16.1, "asymmetry": 0.13}}}, "ground_state": {"method": "r²SCAN", "program": "dft", "energy_above_hull_meV_per_atom": 79, "magnetic_order": "none"}, "notes_on_the_results": {"notes": ["In 10²¹ V/m², Vzz comes out as +0.01 (asymmetry 0.00) at Rh. That isn't given as a value, since it changes much with the k-points.", "At Sn1 and Sn2, a coarser mesh of k-points may change the gradient by up to a quarter, or by 0.04 × 10²¹ V/m² where it is small."]}, "run_times": {"this_property": ["r²SCAN single point with electric field gradients (7 atoms, 2,268 k-points): 13 s on 16 vCPUs (AMD EPYC).", "r²SCAN single point with electric field gradients (7 atoms, 1,152 k-points): 22 s on 4 vCPUs (AMD EPYC).", "Together these used 4.9 vCPU-minutes."]}}